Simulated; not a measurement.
{"formula": "C18H18Cl2N2O2", "space_group": "P-1", "property": "Bader charges", "method": {"name": "r²SCAN+rVV10, with Bader's analysis of the density", "program": "our DFT code", "known_error": "In our tests on over 100 crystals, our DFT code's and VASP's mean charges of an element differed by 0.01 e in the median, and by about 0.3 e at most, in perchlorates, where our DFT code's match a calculation with all the electrons."}, "notes": ["Sites are numbered by element in the order of the structure's list, and are given only where an element's atoms differ by 0.05 e or more.", "A Bader charge is not an oxidation state: in a salt it's usually smaller, and in an alloy it also counts how the atoms share the space.", "Our own script averages the atoms' charges, and gives any maximum of the density on a bond between two like atoms of a non-metal or metalloid to those atoms.", "The remaining notes are on the crystal's structure and ground state.", "In a crystal of molecules, the gap in r²SCAN+rVV10 was typically 35 to 45% narrower than by G₀W₀ in our tests."], "caution": "The crystal's structure or ground state is in some doubt; see the notes after the results.", "values": {"mean_charges_e": {"C": 0.1, "H": 0.2, "O": -1.23, "N": -1.2, "Cl": -0.29}, "charges_of_unlike_sites_e": {"C1": -0.01, "C2": 0.03, "C3": 0.02, "C4": 0.01, "C5": 0.56, "C6": -0.03, "C7": 0.37, "C8": -0.04, "C9": -0.03, "H1": 0.41, "H2": 0.06, "H3": 0.44, "H4": 0.07, "H5": 0.08, "H6": 0.05, "H7": 0.06, "H8": 0.62, "H9": 0.05}, "mean_basin_volumes_Å3": {"C": 10.3, "H": 5.3, "O": 16.9, "N": 14.1, "Cl": 29.3}}, "structure": {"cell": {"a": 4.207, "b": 8.692, "c": 11.758, "alpha": 70.17, "beta": 88.07, "gamma": 83.08}, "sites": [["C", "2i", 0.0214, 0.0171, 0.2266], ["C", "2i", 0.0418, 0.2223, 0.031], ["C", "2i", 0.1454, 0.0666, 0.1107], ["C", "2i", 0.1817, 0.6717, 0.9343], ["C", "2i", 0.2044, 0.8781, 0.7368], ["C", "2i", 0.3047, 0.7214, 0.8181], ["C", "2i", 0.3422, 0.3906, 0.4633], ["C", "2i", 0.3931, 0.5449, 0.3817], ["C", "2i", 0.4512, 0.3471, 0.5821], ["H", "2i", 0.0358, 0.332, 0.358], ["H", "2i", 0.098, 0.8956, 0.2898], ["H", "2i", 0.1062, 0.1886, 0.4927], ["H", "2i", 0.2577, 0.5505, 0.9976], ["H", "2i", 0.3211, -0.0155, 0.0833], ["H", "2i", 0.3059, 0.582, 0.2893], ["H", "2i", 0.412, 0.2277, 0.6465], ["H", "2i", 0.4978, 0.854, 0.6109], ["H", "2i", 0.4816, 0.6389, 0.7912], ["O", "2i", 0.3157, 0.9331, 0.6226], ["N", "2i", 0.2014, 0.2772, 0.4246], ["Cl", "2i", 0.197, 0.2884, 0.8852]], "relaxed_in": "r²SCAN+rVV10", "starting_structure": "a measured one from the Crystallography Open Database"}, "ground_state": {"method": "r²SCAN+rVV10", "program": "our DFT code", "energy_above_hull_meV_per_atom": 232, "magnetic_order": "none"}, "notes_on_the_results": {"notes": ["The remaining notes are on the crystal's structure and ground state.", "Its volume ends 9% smaller and its cell's a ends 6% shorter than in the measured structure from which it began. The calculation leaves out thermal and zero-point expansion."]}, "run_times": {"this_property": ["Our DFT code, r²SCAN+rVV10 single point with Bader charges (42 atoms, 108 k-points): 28 s on 16 vCPUs (AMD EPYC)."]}}